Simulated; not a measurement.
{"material": "amorphous Be₂Y₂O₅ on monolayer MoS₂", "family": "amorphous insulators on monolayer channels", "design": {"channel": "MoS2", "host": "Be", "guest": "Y", "share": 0.5, "nitrogen": 0}, "what": "one cell of amorphous Be₂Y₂O₅", "formula": "Be26Y26O65", "method": "Quenched from the melt with the learned potential PET-MAD, which also gave the vibrations, and relaxed with its cell in r²SCAN (our DFT code). The gap with vibrations is from one snapshot, so its difference from the gap at rest is noisy. A gap is at Γ. It passes over one filled level for every 20 anions, and up to as many empty ones that are spread over fewer than ten atoms. The optical permittivity is from r²SCAN in VASP.", "check_against_measurements": {"summary": "This method failed its check, against 20 barriers for holes by photoemission on MoS₂ and WS₂ of one or more layers. A change of insulator was 1.31 eV off (root mean square), where 0.5 was allowed and predicting no change gives 1.28. The values were 1.0 eV off, and the worst, one each of TiO₂ and ZnO, 2.5 eV. Three changes of channel on silica were 0.95 eV off, against 0.57. Six conduction edges by internal photoemission were from 0.4 eV too low to 1.4 eV too high. These figures are from before hydrogen was tethered to the anions in the melt. The channel's gap, which the barrier for electrons subtracts, is unchecked, as are the density, the permittivity and the bonds.", "properties": {}}, "caveats": ["By our own rule, a cell is partly crystallised if its cations' strongest Bragg peak is over half a perfect crystal's. Glassy ones have 0.15 to 0.4 of it, and some lie between.", "The hybrid's gaps of these glasses can miss those of real films by about 2 eV either way. Silica's is 9.9 eV against a measured 8.9 (Afanas'ev and Stesmans, 2000)."], "quench_ps": 14.1, "partly_crystallised": false, "density_g_cm3": 4.267, "optical_permittivity_zz": 3.43, "gap_ev": {"r2scan": 4.547, "hse06": 5.596, "dielectric_dependent_pbe0": 6.722, "dielectric_dependent_pbe0_with_vibrations": 6.404}, "cations": {"Be": {"anions_around": 3.423, "median_bond_angstrom": 1.589}, "Y": {"anions_around": 6.885, "median_bond_angstrom": 2.314}}, "largest_force_left_ev_angstrom": 0.029, "structure_from_learned_potential": {"lattice_angstrom": [[11.206, 0.0, 0.0], [0.0, 11.206, 0.0], [0.0, 0.0, 11.206]], "sites_fractional": [["O", 0.1397, 0.6587, 0.2772], ["O", 0.4327, 0.9892, 0.6557], ["Y", 0.4747, 0.1348, 0.5361], ["O", 0.5696, 0.3303, 0.8338], ["Be", 0.1622, 0.0327, 0.6895], ["Be", 0.5483, 0.8834, 0.9107], ["Be", 0.7475, 0.1108, 0.0936], ["Be", 0.2521, 0.6043, 0.9875], ["O", 0.0425, 0.1196, 0.2091], ["Y", 0.0735, 0.5942, 0.8097], ["O", 0.0115, 0.8857, 0.8886], ["Be", 0.5559, 0.4677, 0.1538], ["Y", 0.4534, 0.2214, 0.9825], ["O", 0.1574, 0.7067, 0.9793], ["Be", 0.8883, 0.4347, 0.3276], ["Y", 0.1851, 0.3113, 0.5238], ["Be", 0.4157, 0.6513, 0.1502], ["O", 0.0325, 0.7408, 0.5246], ["O", 0.9412, 0.8843, 0.3776], ["Be", 0.1149, 0.8589, 0.8075], ["O", 0.2088, 0.9558, 0.7931], ["Be", 0.9288, 0.2065, 0.2526], ["O", 0.2531, 0.4531, 0.3949], ["Be", 0.8445, 0.6949, 0.8008], ["O", 0.4402, 0.1213, 0.1607], ["O", 0.5941, 0.8164, 0.3532], ["Be", 0.6015, 0.4185, 0.9361], ["Y", 0.1946, 0.6278, 0.4706], ["O", 0.8247, 0.2184, 0.1567], ["O", 0.8364, 0.6761, 0.4621], ["O", 0.8169, 0.0304, 0.9962], ["O", 0.5902, 0.2636, 0.4226], ["O", 0.8919, 0.619, 0.6904], ["Be", 0.2913, 0.179, 0.784], ["O", 0.1459, 0.7585, 0.7161], ["O", 0.3354, 0.5956, 0.6079], ["O", 0.8417, 0.8883, 0.5848], ["O", 0.0894, 0.1777, 0.9128], ["O", 0.0348, 0.5119, 0.5223], ["Be", 0.2932, 0.9167, 0.4068], ["Y", 0.8525, 0.3998, 0.0748], ["Y", 0.7733, 0.221, 0.5279], ["Y", 0.136, 0.4656, 0.2204], ["Y", 0.9915, 0.238, 0.7527], ["O", 0.9858, 0.275, 0.5548], ["O", 0.0809, 0.4059, 0.7686], ["O", 0.2061, 0.947, 0.3026], ["O", 0.6864, 0.4274, 0.19], ["Y", 0.7153, 0.1514, 0.8467], ["O", 0.3842, 0.7803, 0.1753], ["Y", 0.0153, 0.0389, 0.0238], ["Be", 0.2659, 0.0005, 0.9127], ["Y", 0.3927, 0.4485, 0.7347], ["O", 0.7694, 0.3745, 0.6953], ["O", 0.981, 0.3419, 0.2848], ["O", 0.5625, 0.4485, 0.6304], ["O", 0.9231, 0.6804, 0.9181], ["O", 0.4974, 0.4147, 0.03], ["Y", 0.2025, 0.8172, 0.1488], ["Be", 0.1158, 0.8309, 0.5899], ["O", 0.434, 0.8504, 0.8446], ["Y", 0.761, 0.9498, 0.3481], ["O", 0.8548, 0.0932, 0.697], ["Be", 0.5338, 0.9073, 0.4541], ["O", 0.5406, 0.6056, 0.163], ["O", 0.5891, 0.5894, 0.4351], ["O", 0.5949, 0.9958, 0.8321], ["O", 0.8582, 0.2932, 0.8916], ["Y", 0.2506, 0.1343, 0.2121], ["O", 0.0456, 0.4567, 0.0483], ["O", 0.0005, 0.8317, 0.1055], ["O", 0.4615, 0.395, 0.2427], ["Be", 0.9528, 0.4021, 0.5175], ["Be", 0.5639, 0.7216, 0.4517], ["O", 0.6401, 0.188, 0.0245], ["O", 0.3123, 0.5571, 0.1091], ["Be", 0.3762, 0.4212, 0.1281], ["O", 0.3258, 0.2973, 0.8387], ["O", 0.2116, 0.1719, 0.401], ["O", 0.8854, 0.5433, 0.2433], ["O", 0.2433, 0.837, 0.5125], ["Y", 0.7875, 0.8333, 0.0038], ["Be", 0.6204, 0.3359, 0.7002], ["Be", 0.9197, 0.9836, 0.6419], ["Y", 0.7284, 0.5421, 0.5828], ["Be", 0.0239, 0.7704, 0.9764], ["Be", 0.7874, 0.396, 0.8322], ["Be", 0.9526, 0.6292, 0.5566], ["O", 0.3724, 0.3132, 0.5784], ["O", 0.2721, 0.3204, 0.1144], ["O", 0.1951, 0.1637, 0.6837], ["Y", 0.0513, 0.0466, 0.3984], ["Be", 0.9057, 0.8027, 0.4952], ["O", 0.5977, 0.8623, 0.0316], ["O", 0.3676, 0.0846, 0.8648], ["Y", 0.9549, 0.7257, 0.2682], ["O", 0.2638, 0.5332, 0.8725], ["O", 0.6769, 0.0455, 0.2078], ["O", 0.0613, 0.9733, 0.6097], ["Y", 0.6133, 0.2424, 0.2302], ["O", 0.8264, 0.4159, 0.4548], ["Be", 0.4516, 0.9911, 0.7914], ["Y", 0.6642, 0.9003, 0.6692], ["O", 0.2219, 0.9919, 0.0438], ["O", 0.6225, 0.1972, 0.6592], ["Y", 0.1684, 0.3528, 0.9421], ["Y", 0.5103, 0.9297, 0.1897], ["O", 0.4204, 0.97, 0.4008], ["O", 0.7375, 0.779, 0.8084], ["Y", 0.6954, 0.6235, 0.2693], ["Y", 0.4606, 0.4309, 0.44], ["Y", 0.3558, 0.7947, 0.6761], ["O", 0.6338, 0.0056, 0.4928], ["O", 0.5323, 0.7914, 0.5639], ["O", 0.78, 0.7843, 0.1992], ["O", 0.7263, 0.4741, 0.929], ["O", 0.8673, 0.1267, 0.3789]]}, "structure_after_r2scan": {"lattice_angstrom": [[11.351, 0.036, 0.131], [0.036, 11.049, 0.104], [0.131, 0.104, 11.129]], "sites_fractional": [["O", 0.1342, 0.6568, 0.2781], ["O", 0.4374, 0.9876, 0.6596], ["Y", 0.4761, 0.1364, 0.5364], ["O", 0.573, 0.3246, 0.8342], ["Be", 0.1645, 0.0269, 0.6933], ["Be", 0.5528, 0.8771, 0.9129], ["Be", 0.7493, 0.1161, 0.094], ["Be", 0.2499, 0.6076, 0.9842], ["O", 0.0447, 0.1218, 0.2117], ["Y", 0.0687, 0.5877, 0.8163], ["O", 0.0105, 0.888, 0.8896], ["Be", 0.5519, 0.4713, 0.1461], ["Y", 0.457, 0.2177, 0.9787], ["O", 0.1553, 0.7112, 0.9779], ["Be", 0.8866, 0.4349, 0.3238], ["Y", 0.1865, 0.3137, 0.5285], ["Be", 0.4139, 0.6572, 0.1428], ["O", 0.0314, 0.7414, 0.5314], ["O", 0.9426, 0.8862, 0.3781], ["Be", 0.1175, 0.8515, 0.8151], ["O", 0.2143, 0.9461, 0.7959], ["Be", 0.9298, 0.2082, 0.2515], ["O", 0.2528, 0.455, 0.3934], ["Be", 0.8412, 0.6892, 0.8062], ["O", 0.4395, 0.1212, 0.159], ["O", 0.5924, 0.8169, 0.3522], ["Be", 0.602, 0.4176, 0.9324], ["Y", 0.192, 0.6289, 0.4712], ["O", 0.8315, 0.2214, 0.1521], ["O", 0.8398, 0.6774, 0.4668], ["O", 0.8174, 0.0342, 0.9959], ["O", 0.5891, 0.2684, 0.4212], ["O", 0.8903, 0.6106, 0.6969], ["Be", 0.295, 0.1738, 0.7836], ["O", 0.1444, 0.7514, 0.7207], ["O", 0.3382, 0.5948, 0.5997], ["O", 0.8405, 0.8919, 0.5872], ["O", 0.0908, 0.1744, 0.9124], ["O", 0.0323, 0.5091, 0.5185], ["Be", 0.2926, 0.9205, 0.4115], ["Y", 0.8524, 0.4054, 0.0676], ["Y", 0.7714, 0.2198, 0.5273], ["Y", 0.1386, 0.4631, 0.2187], ["Y", 0.9953, 0.2337, 0.7516], ["O", 0.989, 0.2681, 0.5509], ["O", 0.0936, 0.4005, 0.7585], ["O", 0.2068, 0.9477, 0.3073], ["O", 0.6813, 0.4301, 0.1787], ["Y", 0.7176, 0.1539, 0.8461], ["O", 0.3816, 0.786, 0.1749], ["Y", 0.0123, 0.0391, 0.0307], ["Be", 0.2625, 0.998, 0.9158], ["Y", 0.3917, 0.45, 0.7326], ["O", 0.7659, 0.3686, 0.691], ["O", 0.9829, 0.3449, 0.2836], ["O", 0.5621, 0.4497, 0.6314], ["O", 0.9199, 0.6801, 0.9242], ["O", 0.4939, 0.4172, 0.0239], ["Y", 0.1998, 0.8168, 0.1535], ["Be", 0.1141, 0.829, 0.5973], ["O", 0.4444, 0.8402, 0.844], ["Y", 0.7626, 0.9509, 0.3478], ["O", 0.8541, 0.0938, 0.7008], ["Be", 0.5339, 0.9071, 0.4556], ["O", 0.5375, 0.6111, 0.154], ["O", 0.5934, 0.5879, 0.4321], ["O", 0.5934, 0.9986, 0.8372], ["O", 0.864, 0.3, 0.8864], ["Y", 0.2504, 0.1325, 0.2133], ["O", 0.0481, 0.4609, 0.0402], ["O", 0.0004, 0.8339, 0.1092], ["O", 0.4588, 0.399, 0.2392], ["Be", 0.9544, 0.3963, 0.5092], ["Be", 0.5655, 0.7203, 0.4526], ["O", 0.644, 0.195, 0.0259], ["O", 0.312, 0.5635, 0.1051], ["Be", 0.3756, 0.4246, 0.1235], ["O", 0.3292, 0.2932, 0.8372], ["O", 0.2089, 0.1748, 0.4017], ["O", 0.8753, 0.5438, 0.2376], ["O", 0.2415, 0.8396, 0.5189], ["Y", 0.7889, 0.8363, 0.0029], ["Be", 0.6188, 0.3336, 0.6984], ["Be", 0.9189, 0.9808, 0.6504], ["Y", 0.7288, 0.5408, 0.5805], ["Be", 0.0219, 0.7721, 0.9804], ["Be", 0.7886, 0.399, 0.8248], ["Be", 0.9522, 0.6266, 0.561], ["O", 0.3729, 0.3146, 0.5779], ["O", 0.2708, 0.324, 0.1143], ["O", 0.201, 0.1581, 0.6846], ["Y", 0.0489, 0.052, 0.4039], ["Be", 0.9079, 0.8057, 0.4989], ["O", 0.6004, 0.8597, 0.0351], ["O", 0.3664, 0.0784, 0.8687], ["Y", 0.9501, 0.7232, 0.2721], ["O", 0.2617, 0.5341, 0.8706], ["O", 0.677, 0.0498, 0.2089], ["O", 0.0597, 0.9721, 0.6199], ["Y", 0.6093, 0.2465, 0.228], ["O", 0.8277, 0.4131, 0.4527], ["Be", 0.4536, 0.9864, 0.7963], ["Y", 0.6606, 0.9025, 0.6713], ["O", 0.2172, 0.9926, 0.0471], ["O", 0.6209, 0.1937, 0.6573], ["Y", 0.1713, 0.3484, 0.94], ["Y", 0.5122, 0.9304, 0.1927], ["O", 0.4201, 0.9712, 0.4048], ["O", 0.7367, 0.7781, 0.8108], ["Y", 0.6887, 0.6256, 0.2593], ["Y", 0.4585, 0.4357, 0.4387], ["Y", 0.3557, 0.7938, 0.6784], ["O", 0.6327, 0.0047, 0.4912], ["O", 0.5353, 0.7888, 0.5663], ["O", 0.7807, 0.7894, 0.2012], ["O", 0.7238, 0.4773, 0.9195], ["O", 0.8664, 0.1289, 0.3762]]}, "run_times": ["r²SCAN and HSE06 on the channel in our DFT code, 2 runs (3 to 12 atoms): 8 to 30 s each on 16 vCPUs (AMD EPYC, Intel Xeon).", "melt, quench and vibrations of the glass with PET-MAD, 6 runs (117 atoms): 1,626 to 2,444 s each on 4 vCPUs (AMD EPYC).", "r²SCAN relaxation of the glass in our DFT code, 6 runs (117 atoms): 111 to 686 s each on 16 vCPUs (AMD EPYC, Intel Xeon).", "levels of the glass in our DFT code, once with HSE06 and twice with dielectric-dependent PBE0, 6 runs (117 atoms): 167 to 436 s each on 16 vCPUs (AMD EPYC, Intel Xeon).", "melt and quench of the film with PET-MAD, 16 runs (138 atoms): 2,258 to 4,412 s each on 4 vCPUs (AMD EPYC).", "relaxation of the sheet on the film with PET-MAD and D3, 16 runs (174 atoms): 532 to 714 s each on 4 vCPUs (AMD EPYC).", "r²SCAN+rVV10 relaxation of the stack in our DFT code, 16 runs (174 atoms): 68 to 179 s each on 16 vCPUs (AMD EPYC, Intel Xeon)."]}